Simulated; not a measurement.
{"formula": "NbRh3", "space_group": "Pm-3m", "property": "the elastic constants, and the bulk, shear and Young's moduli", "method": {"name": "small strains, starting from the crystal as relaxed in r²SCAN+D3", "program": "our DFT code", "run_in": "r²SCAN+D3", "as_run": ["Our DFT code strained the relaxed crystal, in r²SCAN+D3."], "in_general": "The cell is strained slightly along each independent direction, its atoms are relaxed, and the elastic constants are read from the stresses, in the ground state's own method and magnetic order. The moduli are Hill's means for a dense polycrystal at 0 K. They say how a perfect crystal gives at first, and nothing of when it yields or breaks. Our DFT code, VASP or ABINIT gives the forces and stresses, and our own scripts fit the constants to them. Outside our DFT code they also relax the atoms, and they correct VASP's stress for its cutoff."}, "notes": ["Our DFT code strained the relaxed crystal, in r²SCAN+D3."], "structure": {"cell": {"a": 3.849}, "sites": [["Nb", "1a", 0, 0, 0], ["Rh", "3c", 0, 0.5, 0.5]], "relaxed_in": "r²SCAN+D3", "starting_structure": "a measured one from the Crystallography Open Database"}, "values": {"bulk_modulus_in_GPa": 285, "shear_modulus_in_GPa": 166, "Young's_modulus_in_GPa": 416}, "notes_on_the_results": {"notes": ["Elastic constants in GPa (atoms relaxed under strains of about 2%): C₁₁ = 448, C₁₂ = 203, C₄₄ = 203.", "A polycrystal, by Hill's mean: bulk modulus 285 GPa, shear modulus 166 GPa, Young's modulus 416 GPa, Poisson's ratio 0.26."]}, "run_times": {"this_calculation": ["Our DFT code, r²SCAN+D3 relaxation in a fixed cell for the elastic constants, 2 runs (4 atoms, 19×19×19 k-mesh, 1 step): 11 to 19 s each on 16 vCPUs (AMD EPYC)."]}}